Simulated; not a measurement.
{"formula": "AgPdO2", "space_group": "P2/m", "property": "Seebeck coefficient against doping and temperature", "of": {"carriers": "holes"}, "method": {"name": "Boltzmann equation at a constant relaxation time, on HSE06's bands with spin–orbit coupling, as our own script fitted them to its levels and r²SCAN's", "program": "The DFT code and BoltzTraP2 26.3.1", "known_error": "In our tests on 16 doped crystals with gaps under 1 eV in r²SCAN, it missed 66 measured coefficients by 20 μV/K in the median, and nine in ten by under 70."}, "notes": ["BoltzTraP2 interpolated the bands from 520 k-points that symmetry leaves distinct, and misses further points near the edges by about 1 meV.", "Each mass is that of one parabolic band with as many holes and the same conductivity or Seebeck coefficient. Those are of the holes alone, and count the undoped crystal's own among them.", "The values without an axis are for grains of all orientations side by side. In so low a symmetry the axes are the conductivity's principal ones, which are found anew at each doping and temperature.", "While one sign of carrier conducts, the coefficient depends on how the relaxation time changes with energy, and not on its length. The second set of values has scattering in proportion to the density of states, which in doped crystals missed measurements by more, nearly always falling short, and sometimes had the wrong sign.", "Doping only moves the Fermi level in the static crystal's bands, which is crude at 10²¹ per cm³. Phonon drag and polarons are left out, and whether the crystal can be so doped or so heated isn't calculated.", "The remaining notes are on the crystal's structure and ground state.", "r²SCAN puts Cu's and Ag's filled d levels too high, so such a compound's gap is typically 0.8 to 1.5 eV too narrow, and can close."], "caution": "Some of these results are doubtful; see the notes after them.", "structure": {"cell": {"a": 6.205, "b": 3.021, "c": 6.338, "beta": 117.28}, "sites": [["Ag", "1a", 0, 0, 0], ["Ag", "1c", 0, 0, 0.5], ["Pd", "1d", 0.5, 0, 0], ["Pd", "1h", 0.5, 0.5, 0.5], ["O", "2m", 0.2626, 0, 0.3585], ["O", "2n", 0.4025, 0.5, 0.7635]], "relaxed_in": "r²SCAN", "starting_structure": "a calculated one from the Materials Project"}, "values": {"net_doping_per_cm3": [1e+18, 1e+19, 1e+20, 1e+21], "seebeck_coefficient_microvolt_per_K": {"300 K": [614, 417, 229, 77], "600 K": [711, 512, 317, 138], "900 K": [664, 566, 370, 183]}, "seebeck_coefficient_with_scattering_by_density_of_states_microvolt_per_K": {"300 K": [524, 329, 158, 34], "600 K": [637, 439, 246, 75], "900 K": [457, 493, 300, 115]}, "seebeck_coefficient_by_axis_microvolt_per_K": {"best conducting": {"300 K": [596, 400, 216, 77], "600 K": [721, 523, 325, 142], "900 K": [645, 574, 377, 189]}, "second": {"300 K": [641, 443, 247, 75], "600 K": [700, 502, 307, 130], "900 K": [702, 555, 359, 172]}, "third": {"300 K": [605, 408, 222, 83], "600 K": [712, 514, 319, 144], "900 K": [636, 573, 378, 191]}}, "conductivity_over_relaxation_time_1e18_per_ohm_m_s": {"300 K": [0.021, 0.21, 2.1, 18], "600 K": [0.018, 0.18, 1.8, 16], "900 K": [0.016, 0.15, 1.4, 13]}, "conductivity_over_relaxation_time_by_axis_1e18_per_ohm_m_s": {"best conducting": {"300 K": [0.029, 0.29, 2.7, 24], "600 K": [0.022, 0.22, 2.2, 20], "900 K": [0.021, 0.19, 1.9, 17]}, "second": {"300 K": [0.023, 0.23, 2.4, 22], "600 K": [0.022, 0.22, 2.2, 18], "900 K": [0.018, 0.17, 1.7, 14]}, "third": {"300 K": [0.012, 0.12, 1.1, 9.7], "600 K": [0.0099, 0.099, 0.97, 8.6], "900 K": [0.009, 0.081, 0.8, 7.2]}}, "undoped_seebeck_coefficient_microvolt_per_K": {"600 K": -458, "900 K": -371}, "undoped_seebeck_coefficient_with_scattering_by_density_of_states_microvolt_per_K": {"600 K": -802, "900 K": -602}, "undoped_seebeck_coefficient_by_axis_microvolt_per_K": {"best conducting": {"600 K": -600, "900 K": -451}, "second": {"600 K": -551, "900 K": -455}, "third": {"600 K": 293, "900 K": 132}}, "undoped_conductivity_over_relaxation_time_1e18_per_ohm_m_s": {"600 K": 8.5e-05, "900 K": 0.0083}, "undoped_conductivity_over_relaxation_time_by_axis_1e18_per_ohm_m_s": {"best conducting": {"600 K": 0.00013, "900 K": 0.013}, "second": {"600 K": 8.9e-05, "900 K": 0.0085}, "third": {"600 K": 3.5e-05, "900 K": 0.0035}}, "undoped_carriers_of_each_sign_per_cm3": {"600 K": 1400000000000000.0, "900 K": 1.5e+17}, "fermi_level_below_the_valence_band_top_eV": {"300 K": [-0.11, -0.05, 0.02, 0.13], "600 K": [-0.29, -0.17, -0.05, 0.1], "900 K": [-0.5, -0.32, -0.14, 0.06]}, "conductivity_mass_in_electron_masses": {"300 K": [1.3, 1.3, 1.3, 1.5], "600 K": [1.5, 1.6, 1.6, 1.8], "900 K": [1.9, 1.9, 1.9, 2.2]}, "seebeck_mass_in_electron_masses": {"300 K": [2.5, 2.6, 2.7, 2.7], "600 K": [2.7, 2.7, 2.7, 2.7], "900 K": [2.7, 2.7, 2.7, 2.8]}, "highest_power_factor_over_relaxation_time_1e10_W_per_m_K2_s": {"300 K": 14, "600 K": 30, "900 K": 43}, "doping_at_that_power_factor_per_cm3": {"300 K": 3e+20, "600 K": 7e+20, "900 K": 1e+21}, "seebeck_coefficient_at_that_power_factor_microvolt_per_K": {"300 K": 140, "600 K": 159, "900 K": 183}, "gap_of_these_bands_eV": 1.23}, "ground_state": {"method": "r²SCAN", "program": "dft", "energy_above_hull_meV_per_atom": 0, "magnetic_order": "none"}, "notes_on_the_results": {"notes": ["The bands are r²SCAN's, corrected by a fit to HSE06's own levels at 62 k-points. Near the edges the fit misses a point that is left out of it by about 13 meV, on average.", "The bands have a gap of 1.23 eV, against a gap of 0.26 eV in r²SCAN with spin–orbit coupling.", "Within 0.3 eV of their top, the valence bands have maxima at Γ (one valley), at the zone-boundary point k = (0.5, 0.5, 0) (one valley, 0.03 eV lower), at the zone-boundary point k = (0, 0.5, 0) (one valley, 0.15 eV lower) and at a point near k = (0.19, 0.5, −0.01) (2 valleys, 0.27 eV lower). Here k is in the reciprocal axes of the conventional cell. Valleys with a barrier of under 15 meV between them count as one.", "The undoped crystal's own electrons and holes change the coefficient by 10 μV/K or more up to 10¹⁸ per cm³ at 900 K, and the second set's often at heavier doping and lower temperature too. Those values hang on the gap, and on giving electrons and holes the same relaxation time.", "The undoped values hang on the gap, and the coefficient above all on the assumption that electrons and holes have the same relaxation time. At 600 K they hold only for a perfect crystal, since a real one's defects can outnumber so few carriers. At 600 K the coefficient can be tens of μV/K off, since the sums count no state over 18 kT from the Fermi level. At 300 K the gap is too wide for the sums to give them.", "The highest power factor is sought among the dopings of 10¹⁷ to 10²¹ per cm³ that give the coefficient the carriers' own sign, and leave the Fermi level within 0.5 eV of the gap. At 900 K it is still rising at one of those limits.", "The remaining notes are on the crystal's structure and ground state.", "Learned potentials relaxed some other structures of this formula and put them higher, and DFT didn't calculate them, so one may still be lower."]}, "run_times": {"this_property": ["r²SCAN+SOC single point with band energies, 7 runs (8 atoms, 168 k-points): from 10 s (bands at 37 k-points) to 32 s (bands at 138 k-points) on 16 vCPUs, summing to 2.0 min.", "Gaussian-process model of a hybrid's correction to the bands, 4 runs: 1 to 2 s each on 4 vCPUs (AMD EPYC), summing to 5 s.", "HSE06+SOC single point with band energies, 3 runs (8 atoms, 48 k-points, light settings): from 51 s (bands at 13 k-points) to 76 s (bands at 18 k-points) on 16 vCPUs (Intel Xeon), summing to 3.0 min.", "BoltzTraP2, band interpolation and Boltzmann transport (8 atoms, 6 bands, 520 irreducible k-points): 9 s on 4 vCPUs (AMD EPYC).", "BoltzTraP2, band interpolation and search for valleys (8 atoms, 6 bands, 520 irreducible k-points): 6 s on 4 vCPUs (AMD EPYC).", "Together these used 82 vCPU-minutes."]}}